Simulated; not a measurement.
{"formula": "C20H30MnN16O4S2", "space_group": "P-1", "property": "effective masses", "method": {"name": "r²SCAN+rVV10 without spin–orbit coupling or phonons, as the bare bands' conductivity masses, averaged over each edge's carriers at 300 K", "program": "The DFT code and BoltzTraP2 26.3.1"}, "notes": ["A carrier's mass is the harmonic mean over directions.", "The distance to the next band is the least at one k-point, among the states within 0.1 eV of the edge.", "A density-of-states mass is that of one band with both spins which would hold as many carriers.", "The moments are held in their order, which a real crystal may have lost at 300 K. Another order, even of nearly the same energy, can halve or double a heavy mass.", "Values are capped at 50 mₑ. A heavier mass is only rough, and the interpolation's noise can make it far too light.", "Coordinates of k are in the reciprocal axes of the conventional cell.", "The remaining notes are on the crystal's structure and ground state.", "Without a U, the gap in r²SCAN+rVV10 of a compound with moments on an open d shell can be several times too narrow.", "r²SCAN+rVV10 can choose the wrong magnetic order, or give one to a crystal that really has none."], "caution": "Some of these results are doubtful; see the notes after them.", "values": {"electron_mass_mₑ": "over 50", "electron_masses_by_direction_mₑ": {"along [1−10]": 18, "at 2° from [110]": "over 50", "at 2° from the normal to the ab plane": "over 50"}, "electron_density_of_states_mass_mₑ": 17, "effective_density_of_conduction_states_at_300_K_per_cm3": 1.7e+21, "conduction_bottom_at": "zone-boundary point k = (0.5, 0.5, 0)", "distance_to_the_next_conduction_band_of_its_spin_eV": 0.02, "distance_to_the_conduction_bottom_of_the_other_spin_eV": 0.0, "hole_mass_mₑ": "over 50", "hole_masses_by_direction_mₑ": {"along b": "over 50", "at 17° from [10−1]": "over 50", "at 18° from [101]": "over 50"}, "hole_density_of_states_mass_mₑ": 13, "effective_density_of_valence_states_at_300_K_per_cm3": 1.1e+21, "valence_top_at": "zone-boundary point k = (0, 0.5, 0.5)", "distance_to_the_next_valence_band_of_its_spin_eV": 0.04, "distance_to_the_valence_top_of_the_other_spin_eV": 1.38}, "structure": {"cell": {"a": 8.474, "b": 8.773, "c": 10.553, "alpha": 82.18, "beta": 84.38, "gamma": 69.79}, "sites": [["Mn", "1a", 0, 0, 0], ["C", "2i", 0.0342, 0.6686, 0.8796], ["C", "2i", 0.1199, 0.2154, 0.7578], ["C", "2i", 0.221, 0.1805, 0.1215], ["C", "2i", 0.2513, 0.8916, 0.3808], ["C", "2i", 0.2419, 0.9656, 0.7374], ["C", "2i", 0.2645, 0.3297, 0.5683], ["C", "2i", 0.291, 0.2875, 0.4313], ["C", "2i", 0.3017, 0.4293, 0.3345], ["C", "2i", 0.3346, 0.3801, 0.199], ["C", "2i", 0.3747, 0.7583, 0.0778], ["O", "2i", 0.0611, 0.7967, 0.5137], ["O", "2i", 0.326, 0.6866, 0.5489], ["N", "2i", 0.0422, 0.4202, 0.1636], ["N", "2i", 0.0709, 0.1819, 0.0933], ["N", "2i", 0.1251, 0.068, 0.8122], ["N", "2i", 0.2052, 0.3219, 0.1636], ["N", "2i", 0.2091, 0.7838, 0.4891], ["N", "2i", 0.2282, 0.2004, 0.6557], ["N", "2i", 0.2367, 0.8104, 0.0416], ["N", "2i", 0.3086, 0.0406, 0.6412], ["H", "2i", 0.0449, 0.3319, 0.7906], ["H", "2i", 0.1358, 0.968, 0.3365], ["H", "2i", 0.1676, 0.6245, 0.8937], ["H", "2i", 0.1577, 0.4416, 0.5801], ["H", "2i", 0.1865, 0.2509, 0.4102], ["H", "2i", 0.1848, 0.5337, 0.3393], ["H", "2i", 0.2763, 0.8343, 0.7528], ["H", "2i", 0.34, 0.8126, 0.3153], ["H", "2i", 0.3394, 0.0823, 0.1117], ["H", "2i", 0.3136, 0.9619, 0.4216], ["H", "2i", 0.3393, 0.4818, 0.1286], ["H", "2i", 0.3756, 0.3479, 0.599], ["H", "2i", 0.4042, 0.4701, 0.3538], ["H", "2i", 0.4069, 0.183, 0.4227], ["H", "2i", 0.4534, 0.2799, 0.1895], ["S", "2i", 0.4379, 0.3128, 0.8687]], "relaxed_in": "r²SCAN+rVV10", "starting_structure": "a measured one from the Crystallography Open Database"}, "ground_state": {"method": "r²SCAN+rVV10", "program": "dft", "energy_above_hull_meV_per_atom": 286, "magnetic_order": "ferromagnetic", "kind_of_order_is_decided_in_this_method": false}, "notes_on_the_results": {"notes": ["Electrons, whose edge lies at the zone-boundary point k = (0.5, 0.5, 0): 18.5 mₑ along [1−10], 620 at 2° from [110] and over 3600 at 2° from the normal to the ab plane, with a harmonic mean of 54. Their density-of-states mass, that of one band with both spins which would hold as many carriers as all their valleys do, is 16.6 mₑ. At the edge's own wavevector, the next band of its spin lies 0.10 eV higher. Among the states within 0.1 eV of the edge, that vertical distance falls to about 0.02 eV. The other spin's edge lies at about the same level.", "The valence band comes within 0.02 eV of its top at the zone-boundary point k = (0.5, 0.5, 0) too.", "Holes, whose edge lies at the zone-boundary point k = (0, 0.5, 0.5): 120 mₑ along b, 1300 at 17° from [10−1] and 4000 at 18° from [101], with a harmonic mean of 330. Their band comes within 0.02 eV of that edge at the zone-boundary point k = (0.5, 0.5, 0), where the gap counts as direct. Their density-of-states mass, that of one band with both spins which would hold as many carriers as all their valleys do, is 12.6 mₑ. At the edge's own wavevector, the next band of its spin lies 0.07 eV lower. Among the states within 0.1 eV of the edge, that vertical distance falls to about 0.04 eV. The other spin's edge lies about 1.38 eV lower.", "The gap of these bands, 1.17 eV, is well under HSE06's, 2.95, so their edges may be other states than the real ones, or have other shapes.", "The remaining notes are on the crystal's structure and ground state.", "The magnetic order is undecided, since the lowest states are too close to rank with confidence. The spins lie 8.5 Å or more apart and hardly couple, so they would be paramagnetic at all but the lowest temperatures."], "on_the_method": {"known_error": "We have no test on magnets or on bands as narrow as its electrons' and holes', whose masses depend strongly on the functional, and whose real carriers often hop as small polarons."}}, "run_times": {"this_property": ["r²SCAN+rVV10 single point with band energies, 4 runs (73 atoms, 60 k-points, spin-polarised): from 69 s (bands at 40 k-points) to 3.4 min (bands at 320 k-points) on 16 vCPUs (AMD EPYC), summing to 9.1 min.", "BoltzTraP2, band interpolation and Boltzmann transport (73 atoms, 6 bands, 42 irreducible k-points): 2 s on 4 vCPUs (AMD EPYC).", "Together these used 2.4 vCPU-hours."]}}